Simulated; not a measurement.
{"formula": "Li2SiF6", "space_group": "P321", "property": "quasiparticle band gap", "method": {"name": "G₀W₀ from r²SCAN, without phonons or spin–orbit coupling", "program": "dft", "known_error": "In our tests on 11 crystals to which it gave over 7 eV, G₀W₀ from r²SCAN missed the measured band gap by 0.45 eV on average and by up to 0.9, and was too wide in all five oxides and too narrow in three of four fluorides."}, "notes": ["Excitons absorb light below this gap: in our calculations on halides by 0.1 eV in a network with a narrow gap, as in PbI₂, and by 0.5 to 2.3 eV where the gap is wide or the complexes are separate, as in NaCl, LiF and Cs₂TiBr₆.", "The DFT code gives the quasiparticle levels, and our own scripts extrapolate them in plane waves and k-points and interpolate them onto a denser mesh of k-points.", "Coordinates of k are in the reciprocal axes of the conventional cell."], "caution": "Some of these results are doubtful; see the notes after them.", "structure": {"cell": {"a": 8.164, "c": 4.505}, "sites": [["Li", "3e", 0.3681, 0, 0], ["Li", "3f", 0.7028, 0, 0.5], ["Si", "1a", 0, 0, 0], ["Si", "2d", "1/3", "2/3", 0.5114], ["F", "6g", 0.0943, 0.197, 0.7869], ["F", "6g", 0.1372, 0.5823, 0.7261], ["F", "6g", 0.2261, 0.4697, 0.2972]], "relaxed_in": "r²SCAN", "starting_structure": "a calculated one from the Materials Project"}, "values": {"band_gap_eV": 14.35, "gap_type": "direct, or nearly so", "valence_top_at": "Γ", "conduction_bottom_at": "Γ", "least_direct_gap_eV": 14.35, "numerical_error_eV": 0.16, "quasiparticle_weight_at_valence_top": 0.84, "quasiparticle_weight_at_conduction_bottom": 0.9, "gap_between_the_same_states_in_r²SCAN_eV": 9.58, "gap_between_the_same_states_with_bare_exchange_eV": 21.6}, "ground_state": {"method": "r²SCAN", "program": "dft", "energy_above_hull_meV_per_atom": 0, "band_gap_eV": 9.58, "magnetic_order": "none"}, "notes_on_the_results": {"notes": ["Those differ slightly, which adds to the error of any difference between the runs, and can by itself fail a check.", "Other k-points, in another valley or along a flat band, lie so near an edge in energy that whether the gap is direct is too close to tell. Taken at face value, the valence band is 0.03 eV lower at a point near k = (0.22, 0, 0.22) than at Γ.", "On 36 k-points, with the screening and the empty bands cut off at 100 eV, G₀W₀'s gap is an unconverged 13.51 eV. Extrapolating the mesh, from 16 and 36 points, changes that by −0.01 eV. Extrapolating the basis, by runs with harder PAW files and cutoffs of up to 260 eV on a coarser mesh, and by a remainder that is fitted to higher cutoffs in small cells, changes it by +0.85 eV. The numerical error is about ±0.16 eV, mostly from the basis.", "Leaving out phonons usually makes so wide a gap wider than the real one, but G₀W₀ itself can fall short here, and the two errors then partly cancel: against measured gaps with the phonons' narrowing removed, G₀W₀ from r²SCAN was 0.3 eV too narrow in MgO and 0.9 in LiF."]}, "run_times": {"this_property": ["G₀W₀@r²SCAN quasiparticle energies with their ground state, 2 runs (27 atoms, 668 bands, 100 eV screening cutoff): 14 s (2 k-points) and 66 s (16 k-points) on 4 vCPUs (AMD EPYC).", "G₀W₀@r²SCAN quasiparticle energies with their ground state (27 atoms, 36 k-points, 668 bands, 100 eV screening cutoff): 48 s on 16 vCPUs (AMD EPYC).", "G₀W₀@r²SCAN quasiparticle energies with their ground state, 2 runs (27 atoms, 2 k-points): 2.5 min (713 bands, 105 eV screening cutoff) and 10 min (1,329 bands, 165 eV screening cutoff) on 4 vCPUs.", "G₀W₀@r²SCAN quasiparticle energies with their ground state (27 atoms, 2 k-points, 2,553 bands, 260 eV screening cutoff): 6.8 min on 16 vCPUs (AMD EPYC).", "r²SCAN single point with band energies (27 atoms, 36 k-points, bands at 9 k-points): 23 s on 4 vCPUs (Intel Xeon).", "Together these used 3.0 vCPU-hours."]}}